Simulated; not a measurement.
{"material": "amorphous SiO₂/largely crystalline HfO₂ with an oxide layer of 50% Li and 50% Ti", "family": "dipole layers between amorphous silica and largely crystalline hafnia", "design": {"dopant": "Li", "codopant": "Ti", "share": 50}, "added_cations_1e14_per_cm2": {"Li": 3.63, "Ti": 3.63}, "method": "Learned potentials made this structure. NEP89 quenched the two films, and PET-MAD relaxed them, and then, with every mass set to 25 u, melted the middle of the stack at 5000 K, held it at 3200 K for 4.5 ps, cooled it to 1400 K in 9 ps and then to 100 K, and relaxed it. r²SCAN at 500 eV (PAW, Γ point, dipole correction) then relaxed it for up to 12 steps, towards 0.12 eV/Å. Atoms tagged 0 stayed where the potentials put them, and those tagged 2 moved as one body. The undoped stacks' and crystalline oxides' values were calculated beforehand in the DFT code, with the same PAW files. A threshold shift is the vacuum step of a blank, which is the same stack with a layer of HfO₂, less this stack's.", "check_against_measurements": "This method missed its check: for six elements, differences between mean shifts were 0.32 V off, where 0.25 was allowed and predicting no change gives 0.44. That supports a large change's direction, and not its size. The other quantities are unchecked. No measured shift was compared for Li. Measured with Ti alone, in other stacks: about +0.25 V for 1 nm of its oxide (Maeng et al., Applied Physics Letters 96, 082905, 2010).", "limits": "There is no silicon channel, gate metal or fixed charge, and the layer was put at the interface by hand. The potentials have no explicit long-range electrostatics. PET-MAD's energies favour large dipoles more than r²SCAN's do, so it probably exaggerates differences between layers. The slab's free faces can set its gap. The melt's height is fixed by an assumed volume for each oxide, which the added thickness mostly repeats.", "note": "This is one small glass. Its step scatters from glass to glass by 0.6 to 1.2 V, depending on the layer, so only the mean of many is a prediction. A state's shares are as the DFT code divides it among the atoms, and another division would give other shares.", "zero_of_the_shifts": "The blank only adds HfO₂ to HfO₂, which should shift nothing, yet its vacuum step lies 0.26 ± 0.05 V from that of the stack with no layer, for an unknown cause. So the zero of these shifts is unsure by about that much, and those from the blank were mostly more negative than the measured ones.", "threshold_shift_of_all_cells_V": {"mean": -0.652, "standard_error": 0.075, "cells": 128, "mean_from_the_stack_with_no_layer": -0.387}, "r2SCAN": {"vacuum_step_hafnia_less_silica_eV": -0.508, "slab_gap_eV": 3.356, "highest_filled_state_shares": {"O": 0.95, "Si": 0.0, "Hf": 0.04, "Li": 0.0, "Ti": 0.01}, "lowest_empty_state_shares": {"O": 0.19, "Si": 0.0, "Hf": 0.04, "Li": 0.0, "Ti": 0.77}, "threshold_shift_V": -0.953, "largest_force_left_eV_per_angstrom": 0.115, "dopants": {"Li": {"effective_coordination_number": 2.77, "oxygen_bond_angstrom": 1.966, "share_of_its_oxygens_on_Si": 1.0, "share_of_its_oxygens_on_Hf": 0.36}, "Ti": {"effective_coordination_number": 4.89, "oxygen_bond_angstrom": 1.907, "share_of_its_oxygens_on_Si": 0.26, "share_of_its_oxygens_on_Hf": 0.74}}, "Si_O_Si_bridges": 40, "oxygens_on_one_Si": 17, "O_O_bonds": 0}, "structure_from_the_learned_potentials": {"cell_angstrom": [10.5, 10.5, 28.0], "elements": "O Si O O O O O O O O O O O Si Si Si O O Si Si O O O O Si Si O Si Si O Si O Si O O O O Si O Si Si O O O Si O O O O O Si O O O O O O O Si O Si O Si O O Si Si Si Si O O O Hf O O Hf Hf O O O O O O O O O O O O Hf O O O Hf O Hf O O O O O O Hf O Hf O O Hf Hf Hf O O Hf O O O Hf Hf O O O O Hf O Hf Hf O Hf O Hf O Hf O O Hf Hf O O O Hf O O O Hf O Li O O Ti O O Ti O O Ti O O Li Ti O Li Li", "tags": "011001110001000011001101111100011001001110000010100101100001111000110011111211222221112122211112112122211122112122221122112121221122211222111212111111111111111111", "positions_angstrom": [[9.02, 7.674, 5.976], [7.73, 5.002, 15.74], [1.169, 5.26, 9.966], [6.569, 7.898, 8.586], [5.704, 0.952, 7.628], [8.322, 0.046, 13.274], [9.205, 4.167, 12.323], [2.781, 1.93, 9.181], [7.184, 9.766, 6.038], [5.627, 4.313, 5.41], [6.888, 3.154, 7.294], [1.109, 3.874, 12.092], [9.786, 10.264, 5.936], [10.114, 6.482, 6.314], [3.222, 9.884, 6.256], [6.782, 3.162, 5.666], [10.273, 6.292, 11.838], [1.622, 4.676, 14.577], [4.653, 4.762, 6.676], [9.652, 3.538, 5.95], [5.747, 5.79, 10.304], [1.049, 7.892, 10.274], [3.261, 10.345, 7.808], [5.48, 2.403, 9.699], [4.341, 5.327, 11.077], [1.967, 6.655, 9.811], [1.958, 10.397, 10.379], [10.152, 7.674, 11.036], [9.175, 4.836, 8.572], [6.327, 1.685, 5.176], [5.993, 0.391, 6.104], [7.597, 8.028, 12.682], [2.709, 0.171, 11.849], [0.166, 2.249, 5.809], [3.303, 5.57, 6.251], [9.122, 4.62, 15.068], [5.41, 5.811, 7.641], [2.508, 6.942, 6.668], [1.754, 1.529, 16.557], [3.933, 2.407, 10.265], [7.914, 8.638, 9.343], [2.224, 7.022, 8.26], [3.272, 8.268, 6.176], [9.987, 6.098, 7.906], [8.67, 9.215, 6.466], [1.891, 0.118, 5.635], [8.874, 7.5, 10.013], [4.352, 3.371, 7.512], [5.444, 9.77, 13.737], [10.084, 5.055, 5.504], [0.534, 0.724, 6.338], [9.536, 4.21, 9.992], [1.067, 7.062, 5.956], [1.958, 0.481, 13.227], [3.626, 4.0, 10.321], [8.748, 9.251, 8.088], [8.274, 3.358, 5.094], [9.363, 3.619, 7.534], [5.638, 2.512, 8.101], [3.732, 1.463, 11.546], [4.157, 8.8, 13.454], [4.496, 4.804, 12.557], [8.308, 9.4, 12.154], [4.597, 10.316, 5.536], [0.81, 0.624, 7.968], [6.348, 6.304, 8.841], [10.49, 4.735, 11.266], [2.417, 4.818, 15.958], [2.168, 0.381, 8.858], [7.698, 5.417, 8.836], [3.51, 9.269, 12.049], [7.651, 9.651, 10.61], [7.117, 7.805, 17.598], [3.655, 8.931, 19.288], [8.78, 8.844, 17.354], [1.96, 0.819, 22.473], [9.107, 10.161, 18.708], [7.168, 6.348, 19.157], [3.709, 7.218, 22.904], [3.709, 10.025, 22.845], [7.208, 10.027, 22.853], [7.211, 1.968, 22.903], [3.71, 4.776, 22.85], [9.001, 3.486, 17.557], [7.018, 3.758, 19.149], [2.436, 6.252, 16.745], [8.95, 4.822, 20.897], [9.233, 1.081, 17.055], [8.959, 7.544, 21.089], [8.959, 0.822, 22.475], [5.458, 10.07, 20.892], [0.466, 0.864, 18.902], [9.874, 8.995, 11.902], [3.647, 7.735, 17.612], [6.803, 8.468, 15.541], [1.96, 6.07, 22.477], [8.138, 6.06, 16.922], [3.467, 0.908, 18.722], [8.949, 10.071, 20.891], [5.299, 9.318, 17.309], [7.208, 4.778, 22.858], [5.459, 4.822, 20.896], [5.461, 0.821, 22.477], [4.826, 7.324, 13.424], [5.425, 5.137, 18.822], [2.227, 9.3, 17.187], [3.71, 1.966, 22.903], [0.21, 3.407, 21.377], [0.238, 2.392, 17.656], [1.757, 5.224, 18.834], [1.957, 4.818, 20.895], [3.175, 8.841, 14.739], [3.712, 8.656, 21.374], [1.96, 2.292, 21.086], [5.46, 7.543, 21.092], [1.957, 10.067, 20.89], [10.376, 3.784, 13.858], [8.787, 5.137, 18.781], [0.208, 10.026, 22.843], [0.211, 7.218, 22.903], [0.351, 8.969, 19.286], [7.397, 0.995, 18.797], [0.21, 8.655, 21.373], [7.073, 9.038, 19.268], [7.21, 3.412, 21.38], [5.429, 0.099, 18.886], [7.211, 7.22, 22.906], [3.71, 3.407, 21.377], [6.794, 3.799, 16.328], [1.988, 10.415, 15.237], [0.212, 1.967, 22.902], [8.958, 6.072, 22.48], [5.462, 2.294, 21.091], [5.333, 6.62, 17.312], [3.631, 2.299, 17.163], [5.461, 6.071, 22.481], [8.96, 2.295, 21.089], [0.209, 4.776, 22.848], [3.832, 4.024, 15.867], [5.688, 10.454, 15.588], [0.051, 6.117, 18.76], [1.96, 7.541, 21.088], [3.901, 3.688, 18.858], [7.209, 8.661, 21.377], [7.315, 1.081, 15.626], [1.947, 3.708, 9.357], [1.639, 3.954, 17.166], [3.927, 0.909, 15.548], [7.513, 2.224, 17.317], [0.393, 3.588, 19.313], [10.075, 1.995, 14.562], [1.874, 10.052, 18.874], [6.807, 5.758, 14.593], [5.549, 1.606, 17.384], [6.54, 7.505, 14.045], [3.533, 6.303, 19.083], [0.029, 9.938, 15.174], [7.765, 4.736, 11.31], [9.148, 0.523, 14.928], [3.327, 6.542, 10.681], [5.116, 4.702, 14.366], [2.718, 4.196, 12.994]]}, "structure_after_r2SCAN": {"cell_angstrom": [10.5, 10.5, 28.0], "elements": "O Si O O O O O O O O O O O Si Si Si O O Si Si O O O O Si Si O Si Si O Si O Si O O O O Si O Si Si O O O Si O O O O O Si O O O O O O O Si O Si O Si O O Si Si Si Si O O O Hf O O Hf Hf O O O O O O O O O O O O Hf O O O Hf O Hf O O O O O O Hf O Hf O O Hf Hf Hf O O Hf O O O Hf Hf O O O O Hf O Hf Hf O Hf O Hf O Hf O O Hf Hf O O O Hf O O O Hf O Li O O Ti O O Ti O O Ti O O Li Ti O Li Li", "tags": "011001110001000011001101111100011001001110000010100101100001111000110011111211222221112122211112112122211122112122221122112121221122211222111212111111111111111111", "positions_angstrom": [[9.02, 7.674, 5.976], [7.629, 5.18, 15.6], [1.105, 5.325, 9.98], [6.569, 7.898, 8.586], [5.704, 0.952, 7.628], [8.232, 0.237, 13.154], [9.096, 4.324, 12.304], [2.791, 1.928, 9.174], [7.184, 9.766, 6.038], [5.627, 4.313, 5.41], [6.888, 3.154, 7.294], [1.014, 3.917, 12.05], [9.786, 10.264, 5.936], [10.114, 6.482, 6.314], [3.222, 9.884, 6.256], [6.782, 3.162, 5.666], [10.277, 6.392, 11.862], [1.516, 4.912, 14.451], [4.653, 4.762, 6.676], [9.652, 3.538, 5.95], [5.726, 5.774, 10.29], [1.022, 7.947, 10.254], [3.261, 10.345, 7.808], [5.487, 2.417, 9.704], [4.316, 5.341, 11.078], [1.936, 6.696, 9.81], [1.854, 10.449, 10.366], [10.127, 7.763, 11.041], [9.175, 4.836, 8.572], [6.327, 1.685, 5.176], [5.993, 0.391, 6.104], [7.49, 8.213, 12.63], [2.588, 0.226, 11.832], [0.166, 2.249, 5.809], [3.303, 5.57, 6.251], [9.114, 4.908, 15.07], [5.41, 5.811, 7.641], [2.508, 6.942, 6.668], [1.517, 1.782, 16.458], [3.936, 2.399, 10.261], [7.893, 8.666, 9.333], [2.224, 7.022, 8.26], [3.272, 8.268, 6.176], [9.987, 6.098, 7.906], [8.67, 9.215, 6.466], [1.891, 0.118, 5.635], [8.845, 7.543, 10.03], [4.352, 3.371, 7.512], [5.217, 9.978, 13.588], [10.084, 5.055, 5.504], [0.534, 0.724, 6.338], [9.528, 4.203, 9.989], [1.067, 7.062, 5.956], [1.815, 0.614, 13.174], [3.606, 3.988, 10.357], [8.748, 9.251, 8.088], [8.274, 3.358, 5.094], [9.363, 3.619, 7.534], [5.638, 2.512, 8.101], [3.71, 1.428, 11.52], [3.986, 8.914, 13.452], [4.454, 4.875, 12.575], [8.246, 9.543, 12.087], [4.597, 10.316, 5.536], [0.81, 0.624, 7.968], [6.348, 6.304, 8.841], [10.414, 4.839, 11.26], [2.218, 5.082, 15.878], [2.168, 0.381, 8.858], [7.698, 5.417, 8.836], [3.248, 9.264, 12.067], [7.62, 9.746, 10.53], [6.832, 8.044, 17.506], [3.346, 9.199, 19.179], [8.486, 9.095, 17.241], [1.651, 1.119, 22.37], [8.831, 10.414, 18.594], [6.889, 6.637, 19.071], [3.4, 7.518, 22.802], [3.4, 10.325, 22.742], [6.898, 10.327, 22.75], [6.901, 2.268, 22.8], [3.4, 5.075, 22.747], [8.686, 3.693, 17.479], [6.686, 4.07, 19.028], [2.178, 6.527, 16.62], [8.64, 5.122, 20.794], [8.979, 1.303, 16.933], [8.649, 7.843, 20.986], [8.649, 1.121, 22.372], [5.148, 10.37, 20.788], [0.198, 1.146, 18.78], [9.813, 9.099, 11.874], [3.37, 8.02, 17.479], [6.535, 8.639, 15.432], [1.65, 6.37, 22.374], [7.818, 6.236, 16.835], [3.215, 1.166, 18.623], [8.639, 10.37, 20.788], [5.036, 9.568, 17.208], [6.898, 5.078, 22.756], [5.149, 5.122, 20.793], [5.151, 1.12, 22.374], [4.668, 7.454, 13.411], [5.102, 5.441, 18.752], [1.942, 9.57, 17.093], [3.4, 2.266, 22.8], [-0.099, 3.706, 21.274], [-0.037, 2.661, 17.526], [1.45, 5.504, 18.722], [1.648, 5.117, 20.792], [3.11, 9.045, 14.82], [3.402, 8.955, 21.271], [1.651, 2.591, 20.982], [5.15, 7.843, 20.989], [1.647, 10.366, 20.787], [10.271, 3.973, 13.832], [8.481, 5.376, 18.685], [-0.102, 10.325, 22.74], [-0.099, 7.518, 22.8], [0.056, 9.256, 19.178], [7.146, 1.254, 18.677], [-0.099, 8.955, 21.27], [6.768, 9.313, 19.159], [6.9, 3.711, 21.277], [5.191, 0.368, 18.778], [6.902, 7.519, 22.802], [3.401, 3.706, 21.274], [6.664, 3.915, 15.971], [1.808, 10.636, 15.205], [-0.098, 2.266, 22.799], [8.649, 6.372, 22.377], [5.152, 2.593, 20.988], [5.048, 6.88, 17.216], [3.382, 2.545, 17.101], [5.151, 6.371, 22.378], [8.65, 2.594, 20.986], [-0.101, 5.076, 22.745], [3.644, 4.295, 15.871], [5.417, 10.624, 15.444], [-0.26, 6.381, 18.645], [1.65, 7.84, 20.984], [3.586, 3.963, 18.797], [6.9, 8.96, 21.274], [7.064, 1.198, 15.511], [1.747, 3.602, 9.75], [1.355, 4.232, 17.032], [3.697, 1.157, 15.466], [7.249, 2.414, 17.132], [0.092, 3.86, 19.187], [9.872, 2.222, 14.567], [1.596, 10.328, 18.79], [6.763, 5.916, 14.411], [5.303, 1.893, 17.284], [6.403, 7.641, 13.952], [3.222, 6.59, 18.97], [-0.158, 10.15, 15.1], [7.669, 4.589, 11.174], [8.956, 0.709, 14.863], [3.3, 6.551, 10.67], [5.098, 4.703, 14.429], [2.618, 4.406, 12.967]]}, "run_times": ["melt and quench of 2 cells with the learned potential PET-MAD, 64 runs (162 atoms): 2,114 to 5,623 s each on 4 vCPUs (AMD EPYC, Intel Xeon).", "r²SCAN relaxation, 128 runs (162 atoms): 72 to 1,006 s each on 16 vCPUs (AMD EPYC, Intel Xeon).", "HSE06 single point, 4 runs (162 atoms): 407 to 1,090 s each on 16 vCPUs (AMD EPYC, Intel Xeon)."]}